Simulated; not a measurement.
{"material": "amorphous Si₅₀Al₂₅Ba₂₅ oxide", "family": "silicate glasses and oxynitrides", "design": {"base": "Si", "second": "Ba", "second_percent": 25, "third": "Al", "third_percent": 25, "fourth": null, "fourth_percent": 0, "nitrogen": 0}, "nominal_atomic_percent": {"Al": 9.52, "Ba": 9.52, "O": 61.9, "Si": 19.05}, "method": "The learned potential PET-MAD-S 1.6 cooled 6 melts of about 100 atoms (starting temperature 4000 to 4300 K) at 87 to 95 K/ps, with its pressure corrected to DFT's, to 45% of their starting temperature, and then to 300 K in a few ps. r²SCAN+rVV10 then relaxed each glass's atoms and volume at 0 K. Springs kept the hot anions from pairing. So fast a quench leaves more disorder than a real glass has, and the composition may really crystallise or unmix. VASP then calculated the cells in r²SCAN+rVV10 at one k-point, without spin. A cell counts as relaxed if no force is over 0.15 eV/Å. A learned potential proposes how the ions follow a strain or a field, and directions in which it slides are pinned. That can leave one cell's modulus a fifth too high. The moduli are Voigt's averages, an upper bound. Neighbours are counted within 1.32 times the cation's usual distance to its three nearest anions, and their means are over the cations. The mean bond length averages each kind of bond's median. The formation energy is from the elements' crystals and molecules, whose runs had their own cutoff and k-meshes, with no correction. The electrons' responses are plain r²SCAN's. The spectrum is of independent electrons on a finer mesh, with the empty bands raised by HSE06's shift. Tauc's line is fitted where α is 30,000 to 200,000 per cm, and no gap is given where it ends well below the cells' lowest transitions. The index is at 633 nm, from ε∞ in a finite field, with that spectrum's dispersion.", "check_against_measurements": {"summary": "Against measurements on dense films and bulk glasses of oxides and oxynitrides, this method's mean error, and its root-mean-square error in a change, were: density 1% low and 5% (45 cases); Young's modulus 18% low and 21% (29 cases); index 1% high and 3% (34 cases); dielectric constant κ 3% low and 37% (76 cases); Tauc gap 13% low and 23% (31 cases, and 1 with no value). Over amorphous materials of all sorts, they were 1% high and 2% for 50 bond lengths, and 1% high and 13% for 53 coordination numbers. No formation energy or thermal conductivity was compared.", "properties": {"density": {"bar": "met", "least_change_taken_as_resolved": "12%"}, "Young's modulus": {"bar": "missed, with an error in a change of 21% (23% among films), against a bar of 11% and 64% for predicting no change", "least_change_taken_as_resolved": "26%"}, "refractive index": {"bar": "missed, with an error in a change of 4.1% among films, against a bar of 3.5% and 19% for predicting no change", "least_change_taken_as_resolved": "7%"}, "dielectric constant κ": {"bar": "missed, with an error in a change of 37% (45% among films), against a bar of 15% and 90% for predicting no change", "least_change_taken_as_resolved": "45%"}, "Tauc gap": {"bar": "missed, with an error in a change of 23%, against a bar of 9% and 39% for predicting no change", "least_change_taken_as_resolved": "26%"}, "mean bond length": {"bar": "missed, with an error in a change of 2.7% among films, against a bar of 2% and 22% for predicting no change", "least_change_taken_as_resolved": "4%"}, "mean coordination number": {"bar": "missed, with an error in a change of 13% (15% among films), against a bar of 10% and 69% for predicting no change", "least_change_taken_as_resolved": "17%"}}}, "density_g_per_cm3": {"mean": 3.417, "standard_error": 0.047, "cells": 6}, "youngs_modulus_gpa": {"mean": 62.485, "standard_error": 3.79, "cells": 6}, "refractive_index": {"mean": 1.601, "standard_error": 0.01, "cells": 4}, "static_dielectric_constant": {"mean": 7.508, "standard_error": 0.238, "cells": 4}, "tauc_gap_ev": {"mean": 6.068, "standard_error": 0.149, "cells": 4}, "mean_coordination": {"mean": 4.926, "standard_error": 0.069, "cells": 6}, "mean_bond_length_angstrom": {"mean": 2.116, "standard_error": 0.022, "cells": 6}, "formation_energy_ev_per_atom": {"mean": -3.16, "standard_error": 0.006, "cells": 6}, "reuss_lower_bound_on_youngs_modulus_gpa": 55.58, "neighbours": {"Al": {"O": {"number": 4.172, "median_distance_angstrom": 1.764}}, "Ba": {"O": {"number": 7.509, "median_distance_angstrom": 2.84}}, "O": {"Al": {"number": 0.651, "median_distance_angstrom": 1.764}, "Ba": {"number": 1.151, "median_distance_angstrom": 2.84}, "Si": {"number": 1.231, "median_distance_angstrom": 1.626}}, "Si": {"O": {"number": 4.018, "median_distance_angstrom": 1.626}}}, "spectrum": {"note": "Near and below the gap it includes the defect states that so fast a quench leaves.", "photon_energy_ev": [5.1, 5.6, 6.1, 6.6, 7.1, 7.6, 8.1, 8.6, 9.1], "epsilon_2": [0.002, 0.009, 0.034, 0.115, 0.24, 0.475, 0.777, 1.199, 1.601]}, "notes_on_the_results": {"remarks": ["HSE06's highest filled and lowest empty levels at Γ, which may be a defect's, lie 4.78, 5.16, 5.50, 5.52 eV apart in the cells. It puts the six levels on each side of the gap 1.06 eV further apart, on average, than r²SCAN does.", "Tauc's line is fitted to the cells' mean r²SCAN spectrum of independent electrons, raised by that much, where α is 30,000 to 200,000 cm⁻¹. α first reaches 10,000 cm⁻¹ at 6.25 eV and 100,000 cm⁻¹ at 7.65 eV.", "The cells' own indices are 1.622, 1.590, 1.613, 1.579, and those cells' mean density is 3.394 g/cm³."]}, "run_times": ["melt and quench on the learned potential PET-MAD-S 1.6 (with VASP's single points, to correct its pressure), 6 runs (97 to 102 atoms): 4,496 to 7,719 s each on 4 vCPUs (AMD EPYC, Intel Xeon).", "r²SCAN+rVV10 relaxation in VASP, 6 runs (97 to 102 atoms): 441 to 1,443 s each on 16 vCPUs (AMD EPYC, Intel Xeon).", "r²SCAN response to a field in VASP, 4 runs (97 to 102 atoms): 1,110 to 2,226 s each on 16 vCPUs (AMD EPYC, Intel Xeon).", "r²SCAN+rVV10 force constants in VASP, 4 runs (97 to 102 atoms): 794 to 962 s each on 16 vCPUs (AMD EPYC, Intel Xeon).", "r²SCAN+rVV10 elastic constants in VASP, 6 runs (97 to 102 atoms): 718 to 1,782 s each on 16 vCPUs (AMD EPYC, Intel Xeon).", "HSE06 levels in VASP, 4 runs (97 to 102 atoms): 225 to 947 s each on 16 vCPUs (AMD EPYC, Intel Xeon).", "r²SCAN optical spectrum in VASP, 4 runs (97 to 102 atoms): 582 to 999 s each on 16 vCPUs (AMD EPYC).", "r²SCAN response to a field in VASP (again, by damped steps, as the Born charges had missed their sum rule) (97 atoms): 2,444 s on 16 vCPUs (AMD EPYC)."]}